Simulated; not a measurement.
{"formula": "CeOs2", "space_group": "P6_3/mmc", "property": "phonon-limited electrical resistivity", "method": {"name": "Harmonic phonons and their coupling to the electrons by linear response in PBEsol, with spin–orbit coupling, and then the Boltzmann equation, whose result our own script scales to the converged plasma energy", "program": "dft", "known_error": "In our tests on 16 heavy metals it gave 0.6 to 1.3 times the measured resistivities, and typically 0.85 times, but no crystal in those tests has f electrons among its bands."}, "notes": ["The mesh of phonons stands for a supercell 16 Å wide. The electrons' smearing of 0.4 eV, with which the phonons were calculated, can hide a weak charge-density wave. For the sums over the Fermi surface, the phonons and their coupling were interpolated onto a much denser mesh.", "The resistivity that is given without an axis is the inverse of the conductivity's mean over directions, the mean free path is a mean too, and the plasma energy a root mean square.", "In our tests on 19 superconductors, which were without spin–orbit coupling, λ in PBEsol missed the value inferred from experiment by a factor of 1.4 on average.", "It's in PBEsol since we don't run r²SCAN's linear response with spin–orbit coupling.", "The remaining notes are on the crystal's structure and ground state.", "r²SCAN leaves the 4f electron of trivalent Ce at the Fermi level, which can make an insulator a metal. A partly filled 4f shell has several states in r²SCAN, and a calculation can end in one that is up to 0.1 eV per atom above the lowest."], "caution": "Some of these results are doubtful; see the notes after them.", "values": {"resistivity_300K_microohm_cm": 110, "resistivity_by_axis_300K_microohm_cm": {"a": 140, "c": 72}, "resistivity_rise_300K_percent_per_K": 0.34, "resistivity_77K_microohm_cm": 22, "resistivity_of_8nm_wire_along_best_of_three_axes_300K_microohm_cm": 77, "current_weighted_mean_free_path_300K_nm": 1.6, "drude_lifetime_300K_fs": 6.7, "electronic_thermal_conductivity_by_wiedemann_franz_300K_W_per_m_K": 6.9, "plasma_energy_eV": 2.6, "plasma_energy_by_axis_eV": {"a": 2.2, "c": 3.2}, "root_mean_square_fermi_speed_1e6_m_per_s": 0.2, "states_of_both_spins_at_fermi_level_per_eV_per_atom": 1.17, "electron_phonon_coupling_lambda": 0.61, "transport_electron_phonon_coupling": 0.6, "phonon_energy_below_which_half_of_the_transport_coupling_lies_meV": 9.9, "phonon_energy_below_which_half_of_the_resistivity_at_77K_lies_meV": 9.3}, "structure": {"cell": {"a": 5.301, "c": 8.985}, "sites": [["Ce", "4f", "1/3", "2/3", 0.0704], ["Os", "2a", 0, 0, 0], ["Os", "6h", 0.8297, 0.6594, 0.25]], "relaxed_in": "r²SCAN", "starting_structure": "a calculated one from the Materials Project"}, "ground_state": {"method": "r²SCAN", "program": "dft", "energy_above_hull_meV_per_atom": 0, "magnetic_order": "none"}, "notes_on_the_results": {"notes": ["A separate calculation in r²SCAN, without spin–orbit coupling, found an imaginary harmonic phonon, of 1.3i meV. That instability is slight enough to be an error of the meshes or the functional, but it makes these values less sure.", "The values aren't for the structure given, but for the one to which it relaxes again in PBEsol without spin–orbit coupling, where its volume is 2.2% smaller.", "In μΩ cm, the resistivity is 1207 times the transport coupling, λ_tr, over the square of the plasma energy in eV, times 0.98 for how fully 300 K excites the phonons, and times 1.04 for the rest: the current favours the states that scatter least, and the bands change within kT of the Fermi level. The rise with temperature and the value at 77 K are by Ziman's formula, which at 77 K lay 10 to 80% above the full Boltzmann equation in our tests.", "The mean free path is so short that a real crystal's resistivity would begin to saturate, below the value given. The wire is a square one along c, the best of three directions at right angles, whose walls scatter every electron diffusely. Wires in other directions may differ: in our two tests on cubic metals, they gave up to 7% more in NiAl, and about twice as much in ReO₃.", "The mean free path isn't scaled to the converged plasma energy, and its convergence with the mesh for the Fermi surface wasn't checked. With an eighth of the points on the mesh for the Fermi surface, the resistivity comes out within 1%, and the wire's differs by under 1%. The full mesh's density of states is within 3% of the converged one. The phonons' own mesh wasn't refined. At q = (0.5, 0, 0) and q = (0.5, 0, 0.5) in the reciprocal axes of the cell that is given, where a distortion would double the primitive cell, the phonons are merely interpolated, so an instability there could be missed.", "Spin fluctuations are left out, and if they are strong here they would add to the resistivity. PBEsol treats the f electrons of Ce as ordinary band electrons, which is wrong where they are nearly localised. Their repulsion, which is left out, makes them heavier and scatters the carriers, so the real resistivity may be several times higher."]}, "run_times": {"this_property": ["PBEsol single point, 2 runs (12 atoms): 7 s (75 k-points) and 22 s (600 k-points) on 4 vCPUs (Intel Xeon).", "PBEsol relaxation (12 atoms, 245 k-points, 6 steps): 23 s on 4 vCPUs (Intel Xeon).", "PBEsol+SOC DFPT electron–phonon coupling with its ground state, Boltzmann resistivity and Eliashberg equations (12 atoms, 144 k-points, 18-point q-mesh, 3,888-point fine k- and q-mesh): 77 min on 60 vCPUs (Intel Xeon).", "Together these used 77 vCPU-hours."]}}